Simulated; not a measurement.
{"formula": "C9H7NO4Zn", "space_group": "C2/c", "property": "point defect", "of": {"defect": "C vacancy", "site": ["C", "8f", 0.2208, 0.2805, 0.7653]}, "method": {"name": "r²SCAN+rVV10 supercell at one k-point, searched from several starting structures in PBEsol, corrected for its size, and set against HSE06's band edges", "program": "VASP 6.6.1, with our DFT code for the band edges and the permittivity, and pydefect 0.10.1 for the correction"}, "notes": ["The remaining notes are on the crystal's structure and ground state.", "The gap in r²SCAN+rVV10 is typically 20 to 30% too narrow, by our tests."], "caution": "Some of these results are doubtful; see the notes after them.", "values": {"host_band_gap_eV": 4.69, "stable_charges": [2, 0], "further_charges_may_be_stable": true, "transition_levels": [{"charges": "+2/0", "above_valence_band_eV": 1.57, "below_conduction_band_eV": 3.12}], "formation_energy_with_fermi_level_at_valence_band_top_eV": {"+2": -2.33, "0": 0.8}, "formation_energy_with_fermi_level_in_mid_gap_eV": 0.8, "growth_for_these_energies": {"chemical_potentials_from_elements_at_0_K_eV": {"C": 0.0}, "in_equilibrium_with": ["the phases into which the crystal would decompose, in its place", "elemental C", "solid H₂O from the Materials Project", "solid (NH₄)₂CO₃·H₂O from OQMD"]}}, "structure": {"cell": {"a": 8.498, "b": 13.953, "c": 7.169, "beta": 112.53}, "sites": [["N", "4e", 0, 0.2316, 0.25], ["H", "4e", 0, 0.5061, 0.25], ["H", "8f", 0.1311, 0.2361, 0.8008], ["H", "8f", 0.1512, 0.3185, 0.6243], ["H", "8f", 0.2265, 0.165, 0.118], ["Zn", "4e", 0, 0.0846, 0.25], ["C", "4e", 0, 0.4284, 0.25], ["C", "8f", 0.1385, 0.2787, 0.2503], ["C", "8f", 0.1448, 0.3789, 0.2606], ["C", "8f", 0.1943, 0.0663, 0.7025], ["C", "8f", 0.2208, 0.2805, 0.7653], ["O", "8f", 0.0584, 0.097, 0.5719], ["O", "8f", 0.2093, 0.01, 0.304]], "relaxed_in": "r²SCAN+rVV10", "starting_structure": "a measured one from the Crystallography Open Database"}, "ground_state": {"method": "r²SCAN+rVV10", "program": "our DFT code", "energy_above_hull_meV_per_atom": 161, "magnetic_order": "none"}, "notes_on_the_results": {"notes": ["Charges from +2 to −2 were calculated, in a supercell of 88 atoms whose images lie 8.5 Å apart. There, at one mean-value k-point, away from Γ, VASP relaxed 17 defect structures with PBEsol, and then, with r²SCAN+rVV10, the best at each charge that the defect held. A relaxation stops, often at its first step in the second functional, once it is predicted to gain under 4 meV more in the first or 8 meV in the second, and that gain is counted. One that runs out of steps may have up to 50 meV left. The size correction (after Kumagai and Oba) uses a static permittivity of 4.2 to 5.0 by axis. Of three sites it is on the one that is lowest at a charge of 0, by 1.19 and 2.41 eV in PBEsol. Its other charges were started only there, and on another site its levels may differ. Of the five sites that C has, only three were calculated.", "Aligned by the mean electrostatic potential, HSE06's valence-band top lies 0.64 eV below r²SCAN+rVV10's, and its conduction-band bottom 0.42 eV above r²SCAN+rVV10's, whose gap is 3.63 eV with the supercell's settings. Unless it is said below, a deep level stays put while those edges move, so its depth changes by that edge's shift.", "The level (+2/0) takes more than one electron at once (negative U), and there the charge +1 lies 1.07 eV higher.", "At a charge of 0, one H atom nearby moves 1.4 Å, into the empty site, and then has 1 C at 1.09 Å, while 2 other H atoms move 1.2 to 1.3 Å, and 4 atoms have between them formed 1 H–H bond of 0.75 Å and 1 C–H bond of 1.09 Å. At a charge of −1, with one unpaired electron and 44% of the atoms' spin on three C and one N, one H atom nearby moves 1.4 Å, into the empty site, and then has 1 C at 1.09 Å, while 2 other H atoms move 1.2 to 1.3 Å, and 4 atoms have between them formed 1 H–H bond of 0.74 Å and 1 C–H bond of 1.09 Å. At a charge of +2, one H atom nearby moves 2.1 Å away from the site, and then has 1 O at 0.98 Å, while 2 other H atoms move 1.3 to 1.9 Å, and 6 atoms have between them formed 2 H–O bonds of 0.98 Å and 1 C–H bond of 1.10 Å.", "At a charge of −2 it or the atoms near it can rearrange, but the best such structure that was found misses being stable by 0.38 eV where it comes nearest: one H atom nearby moves 1.6 Å, and then has 1 H at 0.75 Å, while 2 other H atoms move 0.9 to 1.1 Å, and 5 atoms have between them formed 1 H–H bond of 0.75 Å, 1 C–H bond of 1.10 Å and 1 C–C bond of 1.65 Å.", "By these energies the crystal can't form from H₂, N₂ and O₂ at 1000 K and 1 bar (−0.71 eV for H, −1.03 eV for N and −1.10 eV for O), so, of the growths that its competing phases allow, the one that needs the least of those gases is taken, whether or not it is the best. These energies put the crystal 161 meV per atom above its competing phases of other formulas, so it is taken as level with them, which narrows the chemical potentials' range or fixes them.", "At a charge of −1 the defect can capture a hole from the valence-band top, which frees 4.51 eV. Its luminescence isn't settled, since its level (0/−1) turns on whether one of its orbitals moves with a band edge, which is in doubt, so these numbers are only for information. The atoms then move, by 1.0 amu^½ Å in mass-weighted distance, and give 0.28 eV to phonons, so the emission peaks at 4.23 eV. Of that relaxation, 0.17 eV is the correction for the cell's size, mostly for the ions' polarisation beyond it. The motion and its forces are only those within the cell. By the forces that set off that motion, the phonons' mean energy is 145 meV, and so the Huang–Rhys factor is 1.9. That makes the band 0.48 eV wide at half its height in the cold, and 0.48 eV at 300 K. The two states' parabolas cross 15.9 eV up, which is the classical barrier to capture without light. Any error in HSE06's gap passes into these energies.", "The energy at a charge of −1 turns on whether one of its orbitals shifts with a band edge from r²SCAN to HSE06, so neither that nor its levels are settled. Whether a charge more negative than 0 is stable isn't known, since that turns on an energy that this method can't give.", "These numbers aren't settled, and are only for information. With the Fermi level at the valence-band top, the formation energy came out at 5.32 eV at a charge of −1 and 10.39 eV at −2. Counted from the valence-band top, the runs put the level (0/−1) at 4.51 eV.", "With the Fermi level at the valence-band top, the formation energy is 0.31 eV at a charge of +1. By these runs that charge is never stable.", "With the Fermi level less than 1.16 eV above the valence-band top its energy is below zero, so it would form until it had pushed the Fermi level back. No growth is in equilibrium with so unstable a crystal. Its own atoms' chemical potentials are on average 0.16 eV higher than those that are used, and one element's may be many times that, which would shift the formation energies, but not the levels.", "Only the nearest neighbours are listed, so longer bonds may be left out. HSE06 often makes so wide a gap too narrow, by a few tenths of an eV or, in the widest, by over 2 eV, so levels may lie further from one edge or both than is given, and one just inside the true gap may be missed. The edges' error also passes into the formation energies of charged states, and of those with a shallow or localised carrier."], "on_the_method": {"known_error": "This sort of defect wasn't checked systematically, but donors' levels deeper than 0.1 eV were 0.4 eV from measured ones on average, and anion vacancies' 0.6 eV; formation energies were 0.5 eV off for Schottky and Frenkel pairs, nearly all in halides, and a like calculation of neutral oxygen vacancies was 0.8 eV off."}}, "run_times": {"this_property": ["Our DFT code, r²SCAN single point (44 atoms, 24 k-points): 13 s on 4 vCPUs (AMD EPYC).", "Our DFT code, r²SCAN single point (44 atoms, 120 k-points): 17 s on 16 vCPUs (AMD EPYC).", "Our DFT code, r²SCAN single point with band energies, 2 runs (44 atoms, 24 k-points): 9 s (bands at 38 k-points) and 17 s (bands at 81 k-points) on 16 vCPUs (AMD EPYC).", "Our DFT code, HSE06 single point with band energies (44 atoms, 20 k-points, bands at 2 k-points): 2.2 min on 16 vCPUs (AMD EPYC).", "Our DFT code, r²SCAN single point with band energies (44 atoms, 60 k-points, bands at 4 k-points): 12 s on 16 vCPUs (AMD EPYC).", "Our DFT code, r²SCAN DFPT Γ-point phonons, permittivity and Born charges with their ground state (44 atoms, 24 k-points, further k-points of its own for the field's response): 76 s on 16 vCPUs (AMD EPYC).", "pydefect, finite-size charge corrections, 18 runs: 2 to 3 s each on 4 vCPUs, summing to 40 s.", "Its runs, timed or not, include those on the perfect crystal, and any on an element, but not those behind its hull of competing phases."]}}